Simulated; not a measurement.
{"formula": "AlAs", "space_group": "F-43m", "property": "a dopant's or impurity's charge states, levels and formation energy", "of": {"defect": "Nb on Al's site"}, "series": ["Guests on Al's site in AlAs (F-43m)", "Nb on Al's site in different crystals"], "results": {"r²SCAN": {"method": {"name": "r²SCAN supercell at one k-point, searched from several starting structures in PBEsol, corrected for its size, and set against HSE06's band edges, with the energies of the states that are stable or nearly so from a larger supercell of 128 atoms", "program": "VASP 6.6.1 for the supercells and the alignment of the band edges, and our DFT code for the host's permittivities, gap in HSE06 and competing phases, with our own scripts for the search, the relaxations and the size correction", "known_error": "As it's run here, against 33 measured levels of 4d and 5d metals on a site (21 in Si or Ge), this method was 0.18 eV off on average, or 14% of the gap (35% at worst), and mostly too high, where guessing mid-gap is 26% off. Any that it didn't find in the gap (5) count as at its edge. That passed our mark. The tests of the method as it's run here weren't blind: the calculation, and our rules for which values count, were refined after results on those cases had been seen, though nothing was fitted to them. Formation energies were checked only for 8 interstitial 3d metals in Si, and were 0.43 eV (16%) from measured ones on average, and mostly too low.", "formation_energies": "They are VASP's, all shifted by under 0.01 eV, which is our DFT code's difference from it on single points at a charge of 0, each with its own elements. That is because VASP's PAW files here are lighter."}, "values": {"host_band_gap_in_HSE06_eV": 2.09, "stable_charges": [2, 1, 0], "transition_levels": [{"charges": "+2/+1", "above_valence_band_eV": 0.29, "below_conduction_band_eV": 1.79}, {"charges": "+1/0", "above_valence_band_eV": 0.79, "below_conduction_band_eV": 1.3}], "formation_energy_with_fermi_level_at_valence_band_top_eV": {"+2": 1.37, "+1": 1.67, "0": 2.45, "-1": 4.73, "-2": 7.61}, "formation_energy_with_fermi_level_in_mid_gap_eV": 2.45, "growth_for_these_energies": {"favours_the_defect": "most", "chemical_potentials_from_elements_at_0_K_eV": {"Nb": -1.35, "Al": -1.01}, "in_equilibrium_with": ["solid NbAs from the Materials Project"]}, "unpaired_electrons": {"+2": 0, "+1": 1, "0": 2}, "capture_of_a_carrier": {"charge_before": 1, "captures": "electron", "zero_phonon_line_eV": 1.3, "relaxation_energy_eV": 0.15, "mean_phonon_energy_meV": 40, "huang_rhys_factor": 3.8, "classical_barrier_to_nonradiative_capture_eV": 2.18, "emission_peak_if_radiative_eV": 1.15, "emission_width_at_300_K_eV": 0.23}}, "bader_charges": {"method": "Bader's partition of r²SCAN's density in our DFT code, on VASP's structures and spins, in units of e. They are usually much smaller than formal charges.", "by_the_cell's_charge": {"+2": {"guest": 1.49, "atom_that_it_replaces": 2.11, "nearest_neighbours": [{"element": "As", "count": 4, "mean_charge": -1.65, "in_the_perfect_crystal": -2.11}]}, "+1": {"guest": 1.38, "atom_that_it_replaces": 2.11, "nearest_neighbours": [{"element": "As", "count": 4, "mean_charge": -1.77, "in_the_perfect_crystal": -2.11}]}, "0": {"guest": 1.23, "atom_that_it_replaces": 2.11, "nearest_neighbours": [{"element": "As", "count": 4, "mean_charge": -1.88, "in_the_perfect_crystal": -2.11}]}}}, "second_code": {"method": "Our DFT code repeated the stable states in r²SCAN as single points on VASP's structures and spins, with its own PAW files and its own energies of the elements. It then searched each for a lower electronic state, with the spin free and the atoms held. The structures, the band edges, any change in a larger supercell and any hydrogen-like estimate are taken from the first calculation, so those aren't checked.", "levels_above_valence_band": {"(+2/+1)": {"VASP_eV": 0.29, "dft_eV": 0.3, "difference_as_percent_of_the_gap": 0.0}, "(+1/0)": {"VASP_eV": 0.79, "dft_eV": 0.78, "difference_as_percent_of_the_gap": -0.2}}, "formation_energy_from_the_elements_in_mid_gap": {"VASP_eV": 2.12, "dft_eV": 2.12, "difference_as_percent": 0.1}, "search_by_charge": {"+2": "It found no state more than 0.05 eV lower.", "+1": "It found no state more than 0.05 eV lower.", "0": "It found no state more than 0.05 eV lower."}}, "g0w0": {"method": "Our DFT code ran G₀W₀ from r²SCAN, without spin–orbit coupling, on the host's own cell, with a k-mesh of 4×4×4, and on the defect's closed shells, with the supercell's 54 sites and one k-point. A closed shell's quasiparticle gives the level with the atoms held, and our own code corrects that for the cell's size, taking its charge as a point. VASP's energy of the relaxation that follows is added where an electron leaves, and subtracted where one arrives. A level that takes several electrons at once is the mean of its steps. These levels weren't converged in the cell's size or checked against measurements, and a d or f level can depend strongly on the functional from which G₀W₀ starts.", "host's_gap_eV": 2.4, "levels": {"(+2/+1)": {"r²SCAN's_level_as_percent_of_HSE06's_gap": 14, "G₀W₀'s_level_above_its_valence_band_eV": 0.46, "as_percent_of_its_gap": 19, "steps": [{"from_charge": 2, "to_charge": 1, "G₀W₀'s_level_with_the_atoms_held_eV": 0.58, "r²SCAN's_relaxation_energy_eV": 0.15, "change_in_a_larger_supercell_eV": 0.03}]}}}}, "HSE06": {"method": {"name": "HSE06 supercell at one k-point, with the atoms relaxed from where r²SCAN left them after a search in PBEsol, and corrected for its size, with r²SCAN's changes of energy in a larger supercell of 128 atoms", "program": "Our DFT code, after the semilocal runs in VASP 6.6.1, with our own scripts for the search, the relaxations and the size correction", "known_error": "As it's run here, against 33 measured levels of 4d and 5d metals on a site (21 in Si or Ge), this method was 0.12 eV off on average, or 10% of the gap (32% at worst), and mostly too high, where guessing mid-gap is 26% off. Any that it didn't find in the gap (6) count as at its edge. That passed our mark. The tests of the method as it's run here weren't blind: the calculation, and our rules for which values count, were refined after results on those cases had been seen, though nothing was fitted to them."}, "values": {"host_band_gap_eV": 2.09, "stable_charges": [2, 1, 0], "transition_levels": [{"charges": "+2/+1", "above_valence_band_eV": 0.13, "below_conduction_band_eV": 1.96}, {"charges": "+1/0", "above_valence_band_eV": 0.69, "below_conduction_band_eV": 1.4}], "capture_of_a_carrier": {"charge_before": 1, "captures": "electron", "zero_phonon_line_eV": 1.4, "relaxation_energy_eV": 0.16, "mean_phonon_energy_meV": 39, "huang_rhys_factor": 4.1, "classical_barrier_to_nonradiative_capture_eV": 2.4, "emission_peak_if_radiative_eV": 1.24, "emission_width_at_300_K_eV": 0.23}}}, "DD-RSH-CAM": {"method": {"name": "DD-RSH-CAM supercell at one k-point, with the atoms relaxed from where r²SCAN left them after a search in PBEsol, and corrected for its size, with r²SCAN's changes of energy in a larger supercell of 128 atoms", "program": "Our DFT code, after the semilocal runs in VASP 6.6.1, with our own scripts for the search, the relaxations and the size correction", "known_error": "As it's run here, against 31 measured levels of 4d and 5d metals on a site (21 in Si or Ge), this method was 0.17 eV off on average, or 13% of the gap (32% at worst), and mostly too high, where guessing mid-gap is 25% off. Any that it didn't find in the gap (6) count as at its edge. That passed our mark. It gave no value for 2 more. The tests of the method as it's run here weren't blind: the calculation, and our rules for which values count, were refined after results on those cases had been seen, though nothing was fitted to them."}, "values": {"host_band_gap_eV": 2.23, "stable_charges": [2, 1, 0], "transition_levels": [{"charges": "+2/+1", "above_valence_band_eV": 0.16, "below_conduction_band_eV": 2.07}, {"charges": "+1/0", "above_valence_band_eV": 0.69, "below_conduction_band_eV": 1.54}], "capture_of_a_carrier": {"charge_before": 1, "captures": "electron", "zero_phonon_line_eV": 1.54, "relaxation_energy_eV": 0.16, "mean_phonon_energy_meV": 39, "huang_rhys_factor": 4.2, "classical_barrier_to_nonradiative_capture_eV": 2.9, "emission_peak_if_radiative_eV": 1.38, "emission_width_at_300_K_eV": 0.24}}}}, "agreement": "The functionals r²SCAN, HSE06 and DD-RSH-CAM agree that this defect can turn positive (a donor level), and that it is stable at a charge of +2, +1 and 0. A level counts here however deep it is, and needn't dope the crystal. Of the levels that can be compared, (+2/+1) differs most: r²SCAN, HSE06 and DD-RSH-CAM put it 14%, 6% and 7% of the way up their gaps, and differ by 8% of the gap. These results aren't independent: the hybrids start from r²SCAN's structures and spins, or from each other's, and try no other charge, and r²SCAN takes HSE06's band edges.", "formation_energy_from_the_elements_in_mid_gap": {"about": "The guest comes from its element at 0 K, and any atom that it replaces returns to its own, so no compound limits their chemical potentials. The Fermi level is in the middle of HSE06's gap, and each method has its own lowest charge there. The elements have r²SCAN's structures and magnetic orders in each method, but for weak moments and moves worth under 0.05 eV, and any change that r²SCAN found in a larger supercell is added in each. Unless it's noted otherwise, the r²SCAN and rev-vdW-DF2 values are VASP's, shifted by our DFT code's difference from it on single points in r²SCAN. The HSE06 value comes from the same code and supercells as its levels, with no dispersion forces. The rev-vdW-DF2 value comes from single points in VASP on r²SCAN's structures and spins, at each charge within 0.5 eV of the lowest in r²SCAN. HSE06's and rev-vdW-DF2's formation energies haven't been checked against measurements. HSE06's value rests on elemental Nb, and a hybrid is poorly suited to a metal with partly filled d bands.", "r²SCAN": {"program": "VASP, shifted towards our DFT code", "charge": 0, "energy_eV": 2.12}, "HSE06": {"program": "our DFT code", "charge": 0, "energy_eV": 2.12, "by_charge_with_fermi_level_at_valence_band_top_eV": {"+2": 1.29, "+1": 1.43, "0": 2.12}}, "rev-vdW-DF2": {"program": "VASP, shifted towards our DFT code", "charge": 0, "energy_eV": 2.61}, "agreement": {"on_the_sign": "they agree", "spread_eV": 0.49, "spread_as_percent_of_the_mean_size": 21}}, "explaining_quantities": {"about": "These are for the first supercell, and the charges that came out stable, except those whose energy is only an estimate. Each functional relaxes from the last one's structure, and stops once it's predicted to gain under 8 meV more (16 in r²SCAN, after its first step), so distances may be a few hundredths of an Å off its own minimum, or still the last one's. One k-point can split bonds that should be equal, by as much as 6% for a soft centre in a narrow gap, and so a splitting of that size doesn't show a real distortion. A guest's move off its site may be false too. Orbitals are Kohn–Sham ones at the supercell's one k-point, which misses the band edges, and count from that functional's own valence-band top with no correction for the cell's charge, so they aren't transition levels. The nearest atoms needn't all be bonded.", "host_band_edges_on_r²SCAN's_structure_with_the_mean_potentials_aligned": {"r²SCAN": {"valence_band_top_eV": 0.0, "conduction_band_bottom_eV": 1.81}, "HSE06": {"valence_band_top_eV": -0.24, "conduction_band_bottom_eV": 1.85}}, "host_static_permittivity_in_r²SCAN_principal_values": [10.2, 10.2, 10.2], "r²SCAN": {"moments_and_shares": "within VASP's atomic spheres", "nearest_atoms_of_the_replaced_atom_Å": {"As": [2.46, 2.46, 2.46, 2.46]}, "by_charge": {"+2": {"nearest_atoms_Å": {"As": [2.5, 2.5, 2.51, 2.51]}, "guest_off_its_site_Å": 0.09, "largest_move_of_a_host_atom_Å": 0.1, "the_cell's_moment_μB": 0, "highest_filled_orbital": {"eV": -0.24, "percent_on_the_guest": 2}, "lowest_empty_orbital": {"eV": 0.67, "percent_on_the_guest": 77}}, "+1": {"nearest_atoms_Å": {"As": [2.53, 2.53, 2.54, 2.54]}, "guest_off_its_site_Å": 0.08, "largest_move_of_a_host_atom_Å": 0.12, "the_cell's_moment_μB": 1, "moment_on_the_guest_μB": 0.76, "highest_filled_orbital": {"eV": 0.35, "percent_on_the_guest": 75}, "lowest_empty_orbital": {"eV": 0.84, "percent_on_the_guest": 79}}, "0": {"nearest_atoms_Å": {"As": [2.55, 2.55, 2.57, 2.57]}, "guest_off_its_site_Å": 0.06, "largest_move_of_a_host_atom_Å": 0.12, "the_cell's_moment_μB": 2, "moment_on_the_guest_μB": 1.38, "highest_filled_orbital": {"eV": 0.7, "percent_on_the_guest": 78}, "lowest_empty_orbital": {"eV": 1.96, "percent_on_the_guest": 57}}}}, "HSE06": {"moments_and_shares": "Hirshfeld's and Voronoi's, in our DFT code", "nearest_atoms_of_the_replaced_atom_Å": {"As": [2.46, 2.46, 2.46, 2.46]}, "by_charge": {"+2": {"nearest_atoms_Å": {"As": [2.48, 2.48, 2.49, 2.49]}, "guest_off_its_site_Å": 0.1, "largest_move_of_a_host_atom_Å": 0.1, "the_cell's_moment_μB": 0, "highest_filled_orbital": {"eV": -0.3, "percent_on_the_guest": 2}, "lowest_empty_orbital": {"eV": 1.12, "percent_on_the_guest": 57}}, "+1": {"nearest_atoms_Å": {"As": [2.52, 2.52, 2.52, 2.53]}, "guest_off_its_site_Å": 0.09, "largest_move_of_a_host_atom_Å": 0.11, "the_cell's_moment_μB": 1, "moment_on_the_guest_μB": 0.85, "highest_filled_orbital": {"eV": 0.06, "percent_on_the_guest": 50}, "lowest_empty_orbital": {"eV": 1.35, "percent_on_the_guest": 59}}, "0": {"nearest_atoms_Å": {"As": [2.54, 2.54, 2.55, 2.56]}, "guest_off_its_site_Å": 0.06, "largest_move_of_a_host_atom_Å": 0.11, "the_cell's_moment_μB": 2, "moment_on_the_guest_μB": 1.59, "highest_filled_orbital": {"eV": 0.46, "percent_on_the_guest": 57}, "lowest_empty_orbital": {"eV": 2.31, "percent_on_the_guest": 29}}}}, "DD-RSH-CAM": {"moments_and_shares": "Hirshfeld's and Voronoi's, in our DFT code", "nearest_atoms_of_the_replaced_atom_Å": {"As": [2.46, 2.46, 2.46, 2.46]}, "by_charge": {"+2": {"nearest_atoms_Å": {"As": [2.48, 2.48, 2.49, 2.49]}, "guest_off_its_site_Å": 0.1, "largest_move_of_a_host_atom_Å": 0.1, "the_cell's_moment_μB": 0, "highest_filled_orbital": {"eV": -0.3, "percent_on_the_guest": 2}, "lowest_empty_orbital": {"eV": 1.33, "percent_on_the_guest": 56}}, "+1": {"nearest_atoms_Å": {"As": [2.51, 2.51, 2.52, 2.53]}, "guest_off_its_site_Å": 0.1, "largest_move_of_a_host_atom_Å": 0.11, "the_cell's_moment_μB": 1, "moment_on_the_guest_μB": 0.87, "highest_filled_orbital": {"eV": -0.08, "percent_on_the_guest": 44}, "lowest_empty_orbital": {"eV": 1.53, "percent_on_the_guest": 58}}, "0": {"nearest_atoms_Å": {"As": [2.54, 2.54, 2.55, 2.56]}, "guest_off_its_site_Å": 0.06, "largest_move_of_a_host_atom_Å": 0.11, "the_cell's_moment_μB": 2, "moment_on_the_guest_μB": 1.61, "highest_filled_orbital": {"eV": 0.27, "percent_on_the_guest": 54}, "lowest_empty_orbital": {"eV": 2.47, "percent_on_the_guest": 28}}}}}, "structure": {"host": {"relaxed_in": "r²SCAN", "relaxed_by": "our DFT code", "cell": {"a": 5.679}, "sites": [["Al", "4a", 0, 0, 0], ["As", "4c", 0.25, 0.25, 0.25]], "starting_structure": "a measured one from the Crystallography Open Database"}, "defect_in_r²SCAN": {"supercell_vectors_Å": [[-8.518, 0.0, 8.518], [0.0, 8.518, 8.518], [-8.518, 8.518, 0.0]], "the_16_nearest_atoms_from_the_guest_by_charge_Å": {"+2": [["As", -1.41, 1.51, -1.4], ["As", 1.4, 1.53, 1.39], ["As", 1.47, -1.38, -1.5], ["As", -1.5, -1.38, 1.46], ["Al", 2.88, -2.8, 0.03], ["Al", 0.03, -2.8, 2.88], ["Al", -0.06, -2.8, -2.9], ["Al", -2.91, -2.8, -0.06], ["Al", 2.86, 0.04, 2.86], ["Al", -2.89, 0.04, -2.88], ["Al", 2.87, 0.15, -2.9], ["Al", -2.9, 0.15, 2.87], ["Al", -0.07, 2.96, 2.86], ["Al", 2.86, 2.96, -0.07], ["Al", 0.04, 2.96, -2.88], ["Al", -2.88, 2.96, 0.05]], "+1": [["As", 1.49, -1.41, -1.48], ["As", -1.51, -1.41, 1.46], ["As", 1.42, 1.57, 1.4], ["As", -1.43, 1.55, -1.41], ["Al", 0.01, -2.8, 2.87], ["Al", -0.03, -2.79, -2.89], ["Al", 2.88, -2.8, 0.02], ["Al", 2.84, 0.07, 2.84], ["Al", -2.9, -2.8, -0.04], ["Al", -2.86, 0.07, -2.86], ["Al", 2.86, 0.11, -2.88], ["Al", -2.88, 0.12, 2.86], ["Al", -0.04, 2.95, 2.85], ["Al", 2.85, 2.95, -0.06], ["Al", 0.02, 2.94, -2.87], ["Al", -2.87, 2.95, 0.03]], "0": [["As", 1.49, -1.44, -1.49], ["As", -1.5, -1.44, 1.48], ["As", 1.46, 1.53, 1.46], ["As", -1.47, 1.52, -1.47], ["Al", 0.0, -2.81, 2.86], ["Al", 2.86, -2.81, 0.01], ["Al", -0.01, -2.81, -2.87], ["Al", -2.87, -2.81, -0.02], ["Al", 2.85, 0.06, 2.85], ["Al", -2.86, 0.06, -2.86], ["Al", -2.86, 0.06, 2.85], ["Al", 2.85, 0.06, -2.86], ["Al", -0.01, 2.91, 2.85], ["Al", 2.84, 2.91, -0.01], ["Al", -2.85, 2.91, 0.0], ["Al", 0.0, 2.91, -2.85]]}}}, "notes": {"on all the methods": ["Charges from +2 to −2 were calculated, in a supercell of 54 atoms whose images lie 12.0 Å apart. There, at one mean-value k-point, away from Γ, VASP relaxed 36 defect structures with PBEsol, and then, with r²SCAN, the best at each charge that the defect held. A relaxation stops, often at its first step in the second functional, once it is predicted to gain under 4 meV more in the first or 8 meV in the second (16 after its first step), and that gain is counted. One that runs out of steps may have up to 50 meV left. The size correction (after Kumagai and Oba) uses a static permittivity of 10.3. Of the structures in PBEsol, 16 began from random distortions, at charges of +2, +1, 0 and −1. Where PBEsol left other forms near the best there, the lowest few were relaxed in r²SCAN too. That stage found no clearly lower state that is counted.", "Only the nearest neighbours are listed, so longer bonds may be left out.", "Every value leaves out spin–orbit coupling, which in r²SCAN narrows the host's gap by 0.09 eV (5%).", "The host was relaxed with its symmetry kept. On a coarser k-mesh that both codes took, VASP's gap with the supercell's PAW files differs from our DFT code's in HSE06 by +0.011 eV (+0.5%), and in DD-RSH-CAM by +0.055 eV (+2.5%). The conduction-band bottom is set by our DFT code's gap, so depths below it from VASP's cells would change by as much against VASP's own.", "DD-RSH-CAM's share of exact exchange comes from the electronic permittivity in r²SCAN, and wasn't made self-consistent. Fitted to the screening in the random-phase approximation on r²SCAN's bands, its inverse range is 1.19 Å⁻¹.", "The search can still miss a lower structure. In 91 settled defects of a random sample, twelve further random starting structures at each charge that they held lowered the least energy at some Fermi level by over 0.1 eV in 11, in r²SCAN's first supercell. The median of those falls was 0.4 eV (17% of the gap), and the largest 1.9 eV. Counting unstable charges too, 27 of 424 states fell by over 0.1 eV. This record's values include no such further random structures.", "To scale any error here, 0.1 eV is 4.8% of this crystal's gap in HSE06. The tests and other runs of ours that the methods' notes cite mostly used earlier builds of the programs."], "on r²SCAN": ["Aligned by the mean electrostatic potential, HSE06's valence-band top lies 0.24 eV below r²SCAN's, and its conduction-band bottom 0.05 eV above r²SCAN's, whose gap is 1.81 eV with the supercell's settings. Unless it is said below, a deep level stays put while those edges move, so its depth changes by that edge's shift.", "With r²SCAN, VASP also relaxed the states that are stable or nearly so in a larger supercell, of 128 atoms whose images lie 16.1 Å apart, and corrected them likewise. That changed their energies by +0.01 eV at +2, +0.04 eV at +1, +0.01 eV at 0 and +0.01 eV at −1. The results include those changes, while the structures and the relaxation that follows a capture are the first cell's. Any other charge takes the change of the nearest one that was repeated. Counting from the valence-band top, the first cell alone gave (+2/+1) at 0.27 eV; (+1/0) at 0.81 eV.", "No negative state was found to be stable in the gap (though the crossing (0/−1) lies only 0.19 eV inside the conduction band).", "At a charge of +2, it has 4 As at 2.50 Å, where Al had 4 As at 2.46 Å. At a charge of +1, with one unpaired electron and 85% of the atoms' spin on one Nb, it has 4 As at 2.54 Å, where Al had 4 As at 2.46 Å. At a charge of 0, with two unpaired electrons and 87% of the atoms' spin on one Nb, it has 4 As at 2.56 Å, where Al had 4 As at 2.46 Å.", "At a charge of +1 the defect can capture an electron from the conduction-band bottom, which frees 1.30 eV. The atoms then move, by 1.1 amu^½ Å in mass-weighted distance, and give 0.15 eV to phonons, so the emission peaks at 1.15 eV. Of that relaxation, 0.04 eV is the correction for the cell's size, mostly for the ions' polarisation beyond it. The motion and its forces are only those within the cell. By the forces that set off that motion, the phonons' mean energy is 40 meV, and so the Huang–Rhys factor is 3.8. That makes the band 0.18 eV wide at half its height in the cold, and 0.23 eV at 300 K. The two states' parabolas cross 2.2 eV up, which is the classical barrier to capture without light. Any error in HSE06's gap passes into these energies. Stiff modes rule the phonons' mean energy, so the Huang–Rhys factor is a lower bound. This isn't the light of a transition within Nb's own d or f shells, which wasn't calculated. In our tests of an earlier version of this method in GaN, emission peaks were 0.15 to 0.9 eV too low, or 4 to 26% of its gap.", "Where Nb has a partly filled d or f shell, its levels are less sure, since r²SCAN misplaces such a shell. That near the valence-band top, and at so high a charge, (+2/+1) may not lie in the gap at all, given the error of the correction for the cell's size.", "The chemical potentials rest on energies at 0 K in r²SCAN, by our DFT code, of the elements, the host and any competing phases, each relaxed within its symmetry and searched for lower magnetic states in small cells. Those phases were picked from lists of known and predicted crystals by earlier calculations and learned potentials' estimates, so one may have been missed. Unmeasured cells that seem to be only the host with a little of the guest weren't counted.", "The formation energy depends only on the difference between the two chemical potentials, and other pairs may give the same."], "on HSE06": ["Our DFT code then relaxed the perfect cell and five of the defect's structures in HSE06, on the same lattice. The perfect cell's atoms hardly moved. The valence-band top is the perfect cell's highest level, moved by HSE06's step from its k-point to the true top, and the gap of 2.1 eV is HSE06's by our DFT code.", "At each structure's end our DFT code searched for a lower electronic state, with the net spin free. The atoms were held in that search, so it can miss a state that is lower only once they have moved. For the states that count it found none more than 0.03 eV lower.", "With r²SCAN, VASP also relaxed the states that are stable or nearly so in a larger supercell, of 128 atoms whose images lie 16.1 Å apart, and corrected them likewise. That changed their energies by +0.01 eV at +2, +0.04 eV at +1, +0.01 eV at 0 and +0.01 eV at −1. HSE06 wasn't run in that cell, and its energies at those charges are given the same changes. Any other charge takes the change of the nearest one that was repeated.", "As the Fermi level rises through the gap, the defect's charge goes from +2 to +1, then 0. (+2/+1) lies 0.13 eV above the valence-band top and 1.96 eV below the conduction-band bottom. (+1/0) lies 0.69 eV above the valence-band top and 1.40 eV below the conduction-band bottom. No negative state was found to be stable in the gap (though the crossing (0/−1) lies only 0.10 eV inside the conduction band).", "Counting from the valence-band top, the study from r²SCAN's energies, in the same gap, has (+2/+1) at 0.29 eV; (+1/0) at 0.79 eV.", "At a charge of +2, it has 4 As at 2.49 Å, where Al had 4 As at 2.46 Å. At a charge of +1, with one unpaired electron and 84% of the atoms' spin on one Nb, it has 4 As at 2.52 Å, where Al had 4 As at 2.46 Å. At a charge of 0, with two unpaired electrons and 79% of the atoms' spin on one Nb, it has 4 As at 2.55 Å, where Al had 4 As at 2.46 Å.", "The defect's own relaxation in HSE06 gained 0.01 eV at +2, 0.01 eV at +1, 0.01 eV at 0, 0.01 eV at −1 and 0.01 eV at −2.", "At a charge of +1 the defect can capture an electron from the conduction-band bottom, which frees 1.40 eV. The atoms then move, by 1.2 amu^½ Å in mass-weighted distance, and give 0.16 eV to phonons, so the emission peaks at 1.24 eV. Of that relaxation, 0.04 eV is the correction for the cell's size, mostly for the ions' polarisation beyond it. The motion and its forces are only those within the cell. By the forces that set off that motion, the phonons' mean energy is 39 meV, and so the Huang–Rhys factor is 4.1. That makes the band 0.19 eV wide at half its height in the cold, and 0.23 eV at 300 K. The two states' parabolas cross 2.4 eV up, which is the classical barrier to capture without light. Any error in HSE06's gap passes into these energies. Stiff modes rule the phonons' mean energy, so the Huang–Rhys factor is a lower bound. This isn't the light of a transition within Nb's own d or f shells, which wasn't calculated. This hybrid's light, as it's calculated here, wasn't checked against measurement.", "Where Nb has a partly filled d or f shell, its levels are less sure, since its starting structures and spins come from semilocal functionals, and a hybrid too can misplace such a shell. That near the valence-band top, and at so high a charge, (+2/+1) may not lie in the gap at all, given the error of the correction for the cell's size."], "on DD-RSH-CAM": ["Our DFT code then relaxed the perfect cell and five of the defect's structures in DD-RSH-CAM, on the same lattice. The perfect cell's atoms hardly moved. The valence-band top is the perfect cell's highest level, moved by DD-RSH-CAM's step from its k-point to the true top, and the gap of 2.2 eV is DD-RSH-CAM's by our DFT code. DD-RSH-CAM's share of exact exchange falls from 100% at short range to 12% at long range, which is the inverse of the crystal's electronic permittivity, and is half way between at 0.4 Å.", "At each structure's end our DFT code searched for a lower electronic state, with the net spin free. The atoms were held in that search, so it can miss a state that is lower only once they have moved. For the states that count it found none more than 0.03 eV lower.", "With r²SCAN, VASP also relaxed the states that are stable or nearly so in a larger supercell, of 128 atoms whose images lie 16.1 Å apart, and corrected them likewise. That changed their energies by +0.01 eV at +2, +0.04 eV at +1, +0.01 eV at 0 and +0.01 eV at −1. DD-RSH-CAM wasn't run in that cell, and its energies at those charges are given the same changes. Any other charge takes the change of the nearest one that was repeated.", "As the Fermi level rises through the gap, the defect's charge goes from +2 to +1, then 0. (+2/+1) lies 0.16 eV above the valence-band top and 2.07 eV below the conduction-band bottom. (+1/0) lies 0.69 eV above the valence-band top and 1.54 eV below the conduction-band bottom. No negative state was found to be stable in the gap (though the crossing (0/−1) lies only 0.04 eV inside the conduction band).", "Counting from the valence-band top, the study from r²SCAN's energies, in HSE06's gap of 2.1 eV, has (+2/+1) at 0.29 eV; (+1/0) at 0.79 eV. That puts (+2/+1) 1.79 eV and (+1/0) 1.30 eV below HSE06's conduction-band bottom.", "At a charge of +2, it has 4 As at 2.49 Å, where Al had 4 As at 2.46 Å. At a charge of +1, with one unpaired electron and 85% of the atoms' spin on one Nb, it has 4 As at 2.52 Å, where Al had 4 As at 2.46 Å. At a charge of 0, with two unpaired electrons and 80% of the atoms' spin on one Nb, it has 4 As at 2.55 Å, where Al had 4 As at 2.46 Å.", "The defect's own relaxation in DD-RSH-CAM gained 0.01 eV at +2, 0.01 eV at +1, 0.01 eV at 0, 0.01 eV at −1 and 0.01 eV at −2.", "At a charge of +1 the defect can capture an electron from the conduction-band bottom, which frees 1.54 eV. The atoms then move, by 1.2 amu^½ Å in mass-weighted distance, and give 0.16 eV to phonons, so the emission peaks at 1.38 eV. Of that relaxation, 0.04 eV is the correction for the cell's size, mostly for the ions' polarisation beyond it. The motion and its forces are only those within the cell. By the forces that set off that motion, the phonons' mean energy is 39 meV, and so the Huang–Rhys factor is 4.2. That makes the band 0.19 eV wide at half its height in the cold, and 0.24 eV at 300 K. The two states' parabolas cross 2.9 eV up, which is the classical barrier to capture without light. Any error in DD-RSH-CAM's gap passes into these energies. Stiff modes rule the phonons' mean energy, so the Huang–Rhys factor is a lower bound. This isn't the light of a transition within Nb's own d or f shells, which wasn't calculated. This hybrid's light, as it's calculated here, wasn't checked against measurement.", "Where Nb has a partly filled d or f shell, its levels are less sure, since its starting structures and spins come from semilocal functionals, and a hybrid too can misplace such a shell. That near the valence-band top, and at so high a charge, (+2/+1) may not lie in the gap at all, given the error of the correction for the cell's size."]}, "run_times": ["HSE06 single point, with a search for lower states, in our DFT code, 2 runs (54 atoms): 133 to 585 s each on 8 vCPUs (AMD EPYC, Intel Xeon).", "HSE06 relaxation, with a search for lower states, in our DFT code, 6 runs (54 atoms): 56 to 639 s each on 8 vCPUs (AMD EPYC).", "HSE06 band edges of the host in our DFT code (2 atoms): 4 s on 16 vCPUs (AMD EPYC).", "DD-RSH-CAM single point, with a search for lower states, in our DFT code, 2 runs (54 atoms): 137 to 228 s each on 8 vCPUs (AMD EPYC).", "DD-RSH-CAM relaxation, with a search for lower states, in our DFT code, 6 runs (54 atoms): 70 to 1,486 s each on 8 vCPUs (AMD EPYC, Intel Xeon).", "DD-RSH-CAM band edges of the host in our DFT code (2 atoms): 8 s on 16 vCPUs (AMD EPYC).", "HSE06 single point of a reference in our DFT code, 2 runs (1 atoms): 11 to 20 s each on 8 vCPUs (AMD EPYC).", "r²SCAN single point, with a search for lower states, in our DFT code, 4 runs (54 atoms): 31 to 84 s each on 8 vCPUs (AMD EPYC).", "r²SCAN single point of a reference in our DFT code, 2 runs (1 atoms): 2 to 4 s each on 8 vCPUs (AMD EPYC).", "G₀W₀ of the host in our DFT code (2 atoms): 13 s on 16 vCPUs (Intel Xeon).", "G₀W₀ of a doped supercell in our DFT code (54 atoms): 41 s on 16 vCPUs (AMD EPYC)."]}